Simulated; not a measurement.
{"formula": "Rh4Zn5Ge", "space_group": "C2/m", "property": "electric field gradients and quadrupole couplings", "method": {"name": "r²SCAN", "program": "dft", "known_error": "In our tests on 74 crystals, 83 quadrupole couplings of various elements lay typically 10% from the measured ones, and within 25% four times in five, though small ones can be far off."}, "notes": ["The gradients are for atoms at rest. Vzz is the tensor's principal value of largest size. A coupling is the size of eQVzz/h, for the isotope's tabulated quadrupole moment Q (Stone, IAEA, INDC(NDS)-0833, 2021). A site's number counts its element's sites in the structure's order."], "caution": "Some of these results are doubtful; see the notes after them.", "values": {"sites": {"Rh1": {"Vzz_1e21_V_per_m2": 5.72, "asymmetry": 0.34}, "Rh2": {"Vzz_1e21_V_per_m2": -3.59, "asymmetry": 0.43}, "Zn1": {"Vzz_1e21_V_per_m2": 6.28, "asymmetry": 0.71, "Vzz_axis": "at 53° to its shortest bond (to Ge)", "isotope": "67Zn", "quadrupole_coupling_size_MHz": 18.5, "highest_NQR_line_MHz": 5.14}, "Zn2": {"Vzz_1e21_V_per_m2": 2.56, "asymmetry": 0.65, "Vzz_axis": "along its bonds to Rh and Zn", "isotope": "67Zn", "quadrupole_coupling_size_MHz": 7.56, "highest_NQR_line_MHz": 2.12}, "Zn3": {"Vzz_1e21_V_per_m2": -2.77, "asymmetry": 0.61, "Vzz_axis": "at 42° to its shortest bond (to Rh)", "isotope": "67Zn", "quadrupole_coupling_size_MHz": 8.17, "highest_NQR_line_MHz": 2.31}, "Ge": {"Vzz_1e21_V_per_m2": 9.16, "asymmetry": 0.5, "isotope": "73Ge", "quadrupole_coupling_size_MHz": 43.4, "highest_NQR_line_MHz": 7.09}}}, "structure": {"cell": {"a": 13.804, "b": 4.036, "c": 5.249, "beta": 111.56}, "sites": [["Rh", "4i", 0.1923, 0, 0.6068], ["Rh", "4i", 0.4184, 0, 0.2051], ["Zn", "2a", 0, 0, 0], ["Zn", "4i", 0.2098, 0, 0.1134], ["Zn", "4i", 0.3851, 0, 0.6901], ["Ge", "2c", 0, 0, 0.5]], "relaxed_in": "r²SCAN", "starting_structure": "a calculated one from the Alexandria database"}, "ground_state": {"method": "r²SCAN", "program": "dft", "energy_above_hull_meV_per_atom": 64, "magnetic_order": "none"}, "notes_on_the_results": {"notes": ["At Rh1, Rh2 and Ge, a coarser mesh of k-points may change the gradient by up to a quarter, or by 0.04 × 10²¹ V/m² where it is small."]}, "run_times": {"this_property": ["r²SCAN single point with electric field gradients, 2 runs (10 atoms): 30 s (1,500 k-points) and 55 s (3,087 k-points) on 16 vCPUs."]}}